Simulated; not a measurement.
{"formula": "K4HgPu3O12", "space_group": "Im-3m", "property": "magnetic ground state among collinear orders", "method": {"name": "r²SCAN", "program": "dft", "known_error": "On compounds of Ce, Yb and the actinides in our tests, it told rightly whether a magnet has a net moment or is an antiferromagnet in 29 of 41, and gave moments to 30 of 43 that have no magnetic order."}, "notes": ["The moments are spins alone, and a site's is that within a sphere whose radius is about 0.4 of its atom's shortest bond.", "A label such as O1 counts that element's sites, in the structure's order.", "The values with spin–orbit coupling rest on a further run, with no atom moved and the spins started along c. All the others leave it out. A small change in an actinide's spin doesn't show that the coupling matters little.", "A partly filled 5f shell has several states in r²SCAN, and a calculation can end in one that is up to 0.1 eV per atom above the lowest, with another gap and another ranking of the magnetic orders.", "The moments on plutonium are the spins alone, without the orbital moment, which opposes the spin and is usually as large or larger. The real moments on plutonium, and their order, may be quite different, or they may vanish.", "r²SCAN puts the filled 5f levels of plutonium too high and the empty ones too low, so the real gap may be much wider than r²SCAN's, as it was by 1.5 to 2 eV in our tests of three dioxides."], "caution": "Some of these results are doubtful; see the notes after them.", "values": {"magnetic_order": "ferromagnetic", "kind_of_order_is_decided_in_this_method": false, "net_moment_μB_per_formula_unit": 6.0, "magnetisation_T": 0.23, "site_moments_μB": {"Hg": -0.04, "Pu": 1.96, "O1": -0.1, "O2": -0.12}, "with_spin_orbit": {"sizes_of_spin_moments_μB": {"Pu": 1.8}, "net_spin_moment_μB_per_formula_unit": 5.65}, "without_it_on_the_same_k_points": {"sizes_of_spin_moments_μB": {"Pu": 1.96}, "net_spin_moment_μB_per_formula_unit": 6.0}, "list_of_orders": [{"order": "parallel spins", "energy_meV_per_magnetic_atom": 0}, {"order": "spins opposed in 1/3 of the Pu–Pu pairs at 4.26 Å and 2/3 at 6.02 Å", "energy_meV_per_magnetic_atom": 2.0}, {"order": "spins opposed in 1/3 of the Pu–Pu pairs at 4.26 Å and half at 6.02 Å", "energy_meV_per_magnetic_atom": 5.5}, {"order": "spins opposed in 2/3 of the Pu–Pu pairs at 4.26 Å and 2/3 at 6.02 Å", "energy_meV_per_magnetic_atom": 16.0}, {"order": "spins opposed in all of the Pu–Pu pairs at 4.26 Å and none at 6.02 Å", "energy_meV_per_magnetic_atom": 40}]}, "structure": {"cell": {"a": 8.513}, "sites": [["K", "8c", 0.25, 0.25, 0.25], ["Hg", "2a", 0, 0, 0], ["Pu", "6b", 0, 0.5, 0.5], ["O", "12d", 0.25, 0, 0.5], ["O", "12e", 0.275, 0, 0]], "relaxed_in": "r²SCAN", "starting_structure": "a calculated one from the Alexandria database"}, "ground_state": {"method": "r²SCAN", "program": "dft", "energy_above_hull_meV_per_atom": 35}, "notes_on_the_results": {"notes": ["By their coarse meshes of k-points, the list's energies can be several meV off.", "The magnetic order is undecided, since the lowest states are too close to rank with confidence. One of them has opposed spins and no net moment, and the values are for another. The pairs that O bridges at over 140° are Pu–O–Pu at 4.26 Å (180°).", "This is the lowest state found from six collinear starts. The list's distances and energies, per Pu, are from rougher runs with fewer k-points, on the structure relaxed from parallel spins. With the full k-points, and relaxed only where that promised a gain, the best other state lies 1.9 meV per Pu higher. The gap depends on the order: in r²SCAN and on the same k-points, another state, with opposed spins and no net moment, has a gap of 0.59 eV. The list leaves out the state without moments, which lies at +616."]}}